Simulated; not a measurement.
{"formula": "VNiPd14", "space_group": "P4/mmm", "property": "magnetocrystalline anisotropy and orbital moments", "method": {"name": "r²SCAN with spin–orbit coupling, by second variation with a local stand-in for r²SCAN's exchange–correlation kernel in the spins' response", "program": "dft", "known_error": "On 20 ferromagnetic metals in our tests, given their measured structures and orders, it had the measured easy direction for 15 and the anisotropy constant within a factor of two for 10, but another order can reverse its sign."}, "notes": ["In the calculated order, spins are opposed in all of the Ni–V pairs at 3.88 Å and in none of the Ni–Ni pairs at 5.49 Å. The real crystal's pattern can be another.", "Orbital moments are means over a site's atoms, within atomic spheres, in second variation, and positive where parallel to the atom's spin.", "The finest k-mesh has 6,615 points, with 133 empty bands and a smearing of 0.1 eV.", "The anisotropy is for 0 K, and includes the dipolar energy. We haven't tested the orbital moments against measurements.", "An element's sites are numbered as they come in the structure.", "The remaining notes are on the crystal's structure and ground state.", "r²SCAN can give a metal moments that are too large, or that the real one lacks, and can choose the wrong order."], "caution": "Some of these results are doubtful; see the notes after them.", "values": {"anisotropy_constant_MJ_per_m3": 0.25, "anisotropy_energy_meV_per_magnetic_atom": 0.18, "easy_axis": "c", "direction_is_clear_of_the_k_point_error": true, "spin_magnetisation_T": 0.09, "orbital_moments_μB": {"spins along c": {"V": -0.006, "Ni": 0.076, "Pd1": 0.01, "Pd2": 0.013, "Pd3": 0.026, "Pd4": 0.024, "Pd5": 0.027}, "spins along a": {"V": 0.008, "Ni": 0.101, "Pd1": 0.0, "Pd2": 0.012, "Pd3": 0.028, "Pd4": 0.025, "Pd5": 0.024}}}, "structure": {"cell": {"a": 5.493, "c": 7.742}, "sites": [["V", "1a", 0, 0, 0], ["Ni", "1c", 0.5, 0.5, 0], ["Pd", "1b", 0, 0, 0.5], ["Pd", "1d", 0.5, 0.5, 0.5], ["Pd", "2e", 0, 0.5, 0.5], ["Pd", "2f", 0, 0.5, 0], ["Pd", "8r", 0.2495, 0.2495, 0.241]], "relaxed_in": "r²SCAN", "starting_structure": "a calculated one from the Alexandria database"}, "ground_state": {"method": "r²SCAN", "program": "dft", "energy_above_hull_meV_per_atom": 21, "magnetic_order": "ferrimagnetic"}, "notes_on_the_results": {"notes": ["Spin–orbit coupling is added to the collinear state by second variation. In r²SCAN the spin moments within atomic spheres are V −1.59, Ni 1.09, Pd1 0.07, Pd2 0.13, Pd3 0.24, Pd4 0.22, Pd5 0.22 μB. The magnetic atoms are taken to be those of V and Ni.", "The easy axis is c. Spins at right angles to it, along a, cost 0.183 meV per magnetic atom more, so K = 0.251 MJ/m³, to within about 0.033 from the k-points and their smearing.", "In meV per magnetic atom, the energy along a less that along c is made of +0.179 from spin–orbit coupling in second variation and +0.004 from the dipolar fields of every atom's moment (without a sample's shape). Half the change in each element's spin–orbit energy is V +0.006, Ni +0.100, Pd +0.084. That splits what two elements cause together equally between them, and would add up to the first part if second order were exact.", "The anisotropy field 2|K|/M would be 6.6 T and the hardness 5.91, but no field, magnetic hardness or energy product is given as a value where μ₀M is under 0.2 T.", "The DFT code's own check of how the spins respond is poor here, so second variation may be far off a self-consistent result."]}, "run_times": {"this_property": ["r²SCAN single point with force-theorem magnetic anisotropy, 3 runs (16 atoms, 245 k-points, spin-polarised): from 2.0 min to 18 min (6,615-point k-mesh for the non-self-consistent bands) on 16 vCPUs (Intel Xeon), summing to 26 min.", "pymatgen, Ewald sums of magnetic dipoles: 1 s on 4 vCPUs (AMD EPYC).", "Together these used 7.0 vCPU-hours."]}}